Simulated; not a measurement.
{"formula": "SrMn2O4", "space_group": "Pbcm", "property": "magnetic ground state among collinear orders", "method": {"name": "r²SCAN+U (U = 1.7 eV on Mn)", "program": "dft", "known_error": "On oxides and halides with a U in our tests, it told rightly whether a magnet has a net moment or is an antiferromagnet in 158 of 184, missed measured ordered moments by 0.3 μB on average, and gave an order to 10 of 11 that really have none. Its competing phases and elements may have used any of our builds. Put on one zero, their energies agreed within 0.13 meV per atom in nine of ten, but about one magnetic run in fifty ended in another state."}, "notes": ["The moments are spins alone, and a site's is that within a sphere whose radius is about 0.4 of its atom's shortest bond.", "A label such as O3 counts that element's sites, in the structure's order.", "In our tests on oxides, the gap in r²SCAN with a U missed measured ones by 0.5 eV on average, and was about as often too wide as too narrow."], "caution": "Some of these results are doubtful; see the notes after them.", "values": {"magnetic_order": "antiferromagnetic", "kind_of_order_is_decided_in_this_method": true, "net_moment_μB_per_formula_unit": 0.0, "site_moments_μB": {"Mn": [3.28, -3.28], "O3": [0.04, -0.04]}, "list_of_orders": [{"order": "the ground state's order (spins opposed in all of the Mn–Mn pairs at 2.93 Å, all at 3.23 Å, none at 3.24 Å and all at 3.58 Å)", "energy_meV_per_magnetic_atom": -33}, {"order": "spins opposed in all of the Mn–Mn pairs at 2.93 Å, none at 3.23 Å, all at 3.24 Å and all at 3.58 Å", "energy_meV_per_magnetic_atom": -33}, {"order": "spins opposed in all of the Mn–Mn pairs at 2.93 Å, all at 3.23 Å, all at 3.24 Å and all at 3.58 Å", "energy_meV_per_magnetic_atom": -26}, {"order": "spins opposed in all of the Mn–Mn pairs at 2.93 Å, none at 3.23 Å, none at 3.24 Å and all at 3.58 Å", "energy_meV_per_magnetic_atom": -23}, {"order": "parallel spins", "energy_meV_per_magnetic_atom": 0}]}, "structure": {"cell": {"a": 3.313, "b": 10.215, "c": 9.889}, "sites": [["Sr", "4d", 0.1788, 0.1512, 0.25], ["Mn", "8e", 0.2981, 0.6084, 0.5685], ["O", "4c", 0.042, 0.25, 0], ["O", "4d", 0.3069, 0.8293, 0.25], ["O", "8e", 0.3017, 0.524, 0.1032]], "relaxed_in": "r²SCAN+U (U = 1.7 eV on Mn)", "starting_structure": "a guess, made by putting other elements into another crystal's structure, and relaxing or resizing it with learned potentials"}, "ground_state": {"method": "r²SCAN+U", "program": "dft", "energy_above_hull_meV_per_atom": 6}, "notes_on_the_results": {"notes": ["By their coarse meshes of k-points, the list's energies can be several meV off.", "Spins are opposed in all of the Mn–Mn pairs at 2.92 Å and in all at 3.19 Å. The pairs that O bridges at over 140° are Mn–O–Mn at 3.59 Å (141°), all opposed.", "This is the lowest state found from 38 collinear starts. The list's distances and energies, per Mn, are from rougher runs with fewer k-points, on the structure relaxed from parallel spins. With the two compared states relaxed and with the full k-points, this state lies 36 meV per Mn below parallel spins. In rougher runs, whose k-points may differ, another magnetic order lies only 0.4 meV per Mn above the one that is given, and has a gap in r²SCAN+U that is about 0.4 eV narrower. The list leaves out further states, from −22 up.", "The electrons with a U may settle in several states, and this is the lowest that a search found in this cell."]}}